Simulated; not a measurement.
{"material": "amorphous SiO₂/largely crystalline HfO₂ with an oxide layer of 75% P and 25% La", "family": "dipole layers between amorphous silica and largely crystalline hafnia", "design": {"dopant": "La", "codopant": "P", "share": 75}, "added_cations_1e14_per_cm2": {"La": 1.81, "P": 5.44}, "method": "Learned potentials made this structure. NEP89 quenched the two films, and PET-MAD relaxed them, and then, with every mass set to 25 u, melted the middle of the stack at 5000 K, held it at 3200 K for 4.5 ps, cooled it to 1400 K in 9 ps and then to 100 K, and relaxed it. r²SCAN at 500 eV (PAW, Γ point, dipole correction) then relaxed it for up to 12 steps, towards 0.12 eV/Å. Atoms tagged 0 stayed where the potentials put them, and those tagged 2 moved as one body. The undoped stacks' and crystalline oxides' values were calculated beforehand in the DFT code, with the same PAW files. A threshold shift is the vacuum step of a blank, which is the same stack with a layer of HfO₂, less this stack's. In trials with P alone, no chain of bonds joined the silica to the hafnia in 3 of 16 cells. The shift of such a cell is that of two separate faces with the oxide between them, and not of a bonded gate stack.", "check_against_measurements": "This method missed its check: for six elements, differences between mean shifts were 0.32 V off, where 0.25 was allowed and predicting no change gives 0.44. That supports a large change's direction, and not its size. The other quantities are unchecked. No measured shift was compared for P.", "limits": "There is no silicon channel, gate metal or fixed charge, and the layer was put at the interface by hand. The potentials have no explicit long-range electrostatics. PET-MAD's energies favour large dipoles more than r²SCAN's do, so it probably exaggerates differences between layers. The slab's free faces can set its gap. The melt's height is fixed by an assumed volume for each oxide, which the added thickness mostly repeats.", "note": "This is one small glass. Its step scatters from glass to glass by 0.6 to 1.2 V, depending on the layer, so only the mean of many is a prediction. A state's shares are as the DFT code divides it among the atoms, and another division would give other shares.", "zero_of_the_shifts": "The blank only adds HfO₂ to HfO₂, which should shift nothing, yet its vacuum step lies 0.26 ± 0.05 V from that of the stack with no layer, for an unknown cause. So the zero of these shifts is unsure by about that much, and those from the blank were mostly more negative than the measured ones.", "threshold_shift_of_all_cells_V": {"mean": -0.51, "standard_error": 0.103, "cells": 127, "mean_from_the_stack_with_no_layer": -0.246}, "r2SCAN": {"vacuum_step_hafnia_less_silica_eV": -1.194, "slab_gap_eV": 4.364, "highest_filled_state_shares": {"O": 0.95, "Si": 0.0, "Hf": 0.05, "P": 0.0, "La": 0.0}, "lowest_empty_state_shares": {"O": 0.15, "Si": 0.0, "Hf": 0.11, "P": 0.0, "La": 0.74}, "threshold_shift_V": -0.35, "largest_force_left_eV_per_angstrom": 0.103, "dopants": {"La": {"effective_coordination_number": 5.46, "oxygen_bond_angstrom": 2.405, "share_of_its_oxygens_on_Si": 0.25, "share_of_its_oxygens_on_Hf": 0.5}, "P": {"effective_coordination_number": 3.96, "oxygen_bond_angstrom": 1.539, "share_of_its_oxygens_on_Si": 0.25, "share_of_its_oxygens_on_Hf": 0.58}}, "Si_O_Si_bridges": 44, "oxygens_on_one_Si": 9, "O_O_bonds": 0}, "structure_from_the_learned_potentials": {"cell_angstrom": [10.5, 10.5, 30.0], "elements": "O Si Si Si O O O Si O O O O O O O Si O O Si Si O O Si O O Si O O Si O Si O Si O Si O O O Si O O O O O Si Si O O O Si O O O O Si O O Si O O O O O Si O Si O Si Si Si O O O O O Hf O Hf O O Hf Hf Hf Hf Hf O O O Hf O O O O Hf O Hf O O O O O O O O O O O O O Hf O Hf Hf O Hf Hf O O O O Hf Hf O O O Hf O O Hf O Hf Hf Hf O O O Hf O O O O Hf O O O O O O O O P P P O O P O O O O O O La P O O O P La O", "tags": "11101010011010101100010010001110100001111110111101101010100001010011101011112111111121212122222122121222122212212221111121112221112222112212212111111111111111111111111111", "positions_angstrom": [[1.304, 5.864, 14.532], [6.412, 0.28, 11.825], [2.523, 6.062, 13.437], [6.634, 8.382, 7.373], [8.957, 3.129, 15.389], [3.826, 2.789, 8.688], [10.311, 4.763, 12.622], [9.465, 2.589, 8.14], [0.504, 2.255, 7.676], [7.059, 4.555, 14.198], [0.438, 8.334, 11.09], [0.215, 10.23, 7.634], [4.911, 0.559, 12.357], [9.564, 5.928, 5.953], [6.844, 1.456, 10.771], [0.152, 10.073, 5.999], [0.746, 2.899, 11.492], [7.108, 4.162, 11.019], [8.408, 1.641, 5.704], [4.251, 2.934, 7.148], [5.741, 6.997, 7.374], [2.204, 0.807, 12.244], [5.97, 5.375, 7.295], [7.142, 5.053, 6.232], [6.296, 6.777, 10.512], [5.689, 0.572, 5.966], [8.088, 7.968, 6.829], [10.138, 7.206, 8.263], [0.936, 1.33, 11.339], [2.277, 5.061, 12.228], [6.096, 5.176, 10.244], [8.391, 1.663, 7.338], [3.482, 3.676, 10.016], [6.766, 9.087, 8.815], [2.854, 0.858, 6.011], [1.548, 0.157, 5.339], [4.211, 0.313, 5.296], [1.235, 0.833, 9.838], [10.071, 7.19, 9.916], [7.491, 4.743, 16.596], [4.529, 4.87, 10.407], [0.737, 9.398, 13.566], [1.996, 4.271, 9.931], [4.683, 4.481, 6.849], [10.334, 5.751, 13.834], [3.642, 1.583, 12.374], [6.496, 9.239, 11.322], [9.008, 2.549, 9.725], [3.076, 2.492, 6.086], [7.879, 2.734, 10.906], [0.128, 5.797, 10.447], [6.43, 4.784, 8.731], [8.612, 7.783, 10.281], [9.149, 4.119, 7.744], [7.038, 8.209, 10.21], [2.651, 0.53, 7.622], [3.957, 6.144, 14.082], [9.586, 7.378, 6.73], [9.504, 0.503, 5.305], [8.792, 3.213, 5.305], [6.974, 1.133, 5.115], [3.752, 2.566, 11.145], [6.045, 9.573, 6.46], [0.409, 10.435, 14.805], [5.433, 1.809, 7.002], [8.686, 4.574, 6.25], [10.075, 0.561, 11.829], [8.961, 1.093, 12.897], [0.983, 4.543, 11.291], [1.196, 0.878, 8.255], [8.562, 2.567, 12.382], [10.424, 8.464, 5.833], [3.093, 0.208, 20.318], [8.036, 0.71, 17.575], [1.634, 1.243, 18.57], [5.162, 6.709, 19.173], [10.185, 1.221, 23.07], [3.217, 4.114, 20.818], [4.988, 8.15, 21.061], [9.701, 2.304, 19.218], [8.04, 1.256, 19.598], [10.223, 3.848, 20.581], [10.181, 8.873, 20.587], [6.935, 8.958, 20.778], [6.685, 5.0, 24.458], [1.375, 4.877, 20.886], [4.937, 8.952, 24.823], [6.666, 8.036, 18.886], [4.937, 7.584, 23.352], [1.27, 8.672, 19.1], [3.181, 3.75, 22.873], [6.685, 6.468, 23.064], [10.189, 3.749, 22.876], [10.185, 4.998, 24.461], [3.183, 1.22, 23.067], [6.74, 9.682, 17.638], [4.932, 3.703, 24.823], [1.438, 8.949, 24.824], [4.206, 5.748, 20.617], [10.184, 6.468, 23.068], [4.96, 2.991, 21.229], [1.437, 3.702, 24.835], [1.434, 0.891, 24.885], [8.435, 0.895, 24.884], [1.523, 0.921, 15.373], [8.432, 6.147, 24.882], [6.692, 3.747, 22.875], [4.936, 0.893, 24.877], [8.657, 4.93, 20.625], [4.936, 2.334, 23.352], [6.693, 8.997, 22.869], [1.962, 7.698, 17.577], [1.435, 7.583, 23.35], [1.434, 6.145, 24.882], [8.436, 7.586, 23.35], [5.945, 3.99, 17.667], [3.611, 2.483, 13.726], [0.652, 0.147, 20.682], [6.378, 5.157, 19.317], [1.373, 7.846, 21.321], [10.185, 10.246, 24.456], [3.008, 8.733, 20.602], [8.277, 2.477, 21.275], [2.244, 5.744, 17.389], [3.187, 6.469, 23.068], [6.688, 10.249, 24.454], [10.187, 8.998, 22.868], [8.569, 10.233, 20.825], [6.862, 3.919, 20.814], [8.507, 7.751, 21.185], [1.434, 2.336, 23.359], [8.437, 2.338, 23.357], [3.184, 10.245, 24.454], [8.44, 3.703, 24.834], [5.084, 5.858, 17.245], [2.121, 7.581, 12.778], [3.184, 4.998, 24.459], [6.689, 1.22, 23.065], [6.406, 10.451, 19.508], [4.937, 6.146, 24.885], [8.439, 8.952, 24.826], [3.36, 2.026, 15.556], [3.184, 8.997, 22.867], [3.577, 7.886, 18.8], [10.354, 9.775, 16.245], [10.094, 7.301, 13.217], [4.11, 0.172, 15.091], [1.731, 2.305, 20.921], [9.174, 5.59, 14.965], [9.32, 9.048, 18.512], [9.535, 8.633, 17.055], [1.769, 0.987, 20.051], [4.319, 9.6, 16.139], [0.66, 4.092, 18.393], [8.157, 8.495, 16.423], [2.047, 4.279, 17.789], [2.055, 3.377, 16.516], [3.224, 3.865, 18.7], [9.666, 0.851, 14.343], [4.726, 10.272, 17.459], [3.046, 8.726, 16.205], [10.482, 7.449, 16.919], [10.298, 2.026, 17.095], [8.161, 4.378, 15.218], [5.583, 8.744, 15.849], [4.9, 2.857, 16.449], [7.568, 0.27, 12.987], [0.714, 8.173, 12.596], [5.836, 6.434, 15.139], [6.726, 2.746, 19.077]]}, "structure_after_r2SCAN": {"cell_angstrom": [10.5, 10.5, 30.0], "elements": "O Si Si Si O O O Si O O O O O O O Si O O Si Si O O Si O O Si O O Si O Si O Si O Si O O O Si O O O O O Si Si O O O Si O O O O Si O O Si O O O O O Si O Si O Si Si Si O O O O O Hf O Hf O O Hf Hf Hf Hf Hf O O O Hf O O O O Hf O Hf O O O O O O O O O O O O O Hf O Hf Hf O Hf Hf O O O O Hf Hf O O O Hf O O Hf O Hf Hf Hf O O O Hf O O O O Hf O O O O O O O O P P P O O P O O O O O O La P O O O P La O", "tags": "11101010011010101100010010001110100001111110111101101010100001010011101011112111111121212122222122121222122212212221111121112221112222112212212111111111111111111111111111", "positions_angstrom": [[1.318, 5.78, 14.518], [6.402, 0.262, 11.803], [2.527, 5.962, 13.402], [6.634, 8.382, 7.373], [9.065, 2.96, 15.387], [3.826, 2.789, 8.688], [10.318, 4.659, 12.618], [9.465, 2.589, 8.14], [0.504, 2.255, 7.676], [7.101, 4.293, 14.24], [0.403, 8.227, 11.048], [0.215, 10.23, 7.634], [4.884, 0.504, 12.288], [9.564, 5.928, 5.953], [6.838, 1.446, 10.763], [0.152, 10.073, 5.999], [0.725, 2.822, 11.438], [7.108, 4.155, 11.025], [8.408, 1.641, 5.704], [4.251, 2.934, 7.148], [5.741, 6.997, 7.374], [2.172, 0.738, 12.233], [5.97, 5.375, 7.295], [7.142, 5.053, 6.232], [6.252, 6.766, 10.471], [5.689, 0.572, 5.966], [8.088, 7.968, 6.829], [10.138, 7.206, 8.263], [0.912, 1.255, 11.323], [2.27, 4.939, 12.216], [6.085, 5.154, 10.242], [8.391, 1.663, 7.338], [3.464, 3.647, 10.028], [6.766, 9.087, 8.815], [2.854, 0.858, 6.011], [1.548, 0.157, 5.339], [4.211, 0.313, 5.296], [1.243, 0.77, 9.828], [10.048, 7.119, 9.908], [7.537, 4.48, 16.634], [4.526, 4.828, 10.418], [0.695, 9.283, 13.463], [1.979, 4.234, 9.911], [4.683, 4.481, 6.849], [10.335, 5.631, 13.841], [3.609, 1.513, 12.366], [6.53, 9.223, 11.304], [8.999, 2.546, 9.717], [3.076, 2.492, 6.086], [7.878, 2.719, 10.905], [0.07, 5.71, 10.438], [6.43, 4.784, 8.731], [8.579, 7.698, 10.261], [9.149, 4.119, 7.744], [7.027, 8.183, 10.19], [2.651, 0.53, 7.622], [3.974, 6.059, 14.01], [9.586, 7.378, 6.73], [9.504, 0.503, 5.305], [8.792, 3.213, 5.305], [6.974, 1.133, 5.115], [3.703, 2.54, 11.167], [6.045, 9.573, 6.46], [0.362, 10.244, 14.745], [5.433, 1.809, 7.002], [8.686, 4.574, 6.25], [10.032, 0.491, 11.764], [8.951, 1.035, 12.863], [0.958, 4.465, 11.275], [1.196, 0.878, 8.255], [8.575, 2.522, 12.368], [10.424, 8.464, 5.833], [2.91, -0.376, 20.298], [7.899, 0.344, 17.491], [1.609, 0.844, 18.512], [4.984, 6.421, 18.996], [10.07, 0.774, 23.002], [3.061, 3.909, 20.754], [4.938, 7.658, 20.979], [9.632, 1.89, 19.155], [7.979, 0.829, 19.521], [10.046, 3.397, 20.546], [10.069, 8.446, 20.509], [6.823, 8.539, 20.693], [6.57, 4.553, 24.391], [1.184, 4.398, 20.936], [4.821, 8.505, 24.755], [6.563, 7.676, 18.765], [4.821, 7.137, 23.285], [1.186, 8.073, 19.049], [3.066, 3.303, 22.805], [6.57, 6.021, 22.996], [10.073, 3.302, 22.808], [10.069, 4.552, 24.394], [3.068, 0.773, 23.0], [6.567, 9.38, 17.552], [4.817, 3.256, 24.756], [1.322, 8.502, 24.757], [3.479, 5.79, 20.25], [10.069, 6.021, 23.0], [4.807, 2.744, 21.148], [1.322, 3.255, 24.768], [1.319, 0.444, 24.817], [8.32, 0.448, 24.816], [1.514, 0.63, 15.392], [8.316, 5.7, 24.814], [6.577, 3.3, 22.808], [4.821, 0.446, 24.809], [8.493, 4.506, 20.451], [4.82, 1.887, 23.284], [6.577, 8.55, 22.802], [1.911, 7.363, 17.418], [1.319, 7.136, 23.282], [1.319, 5.698, 24.815], [8.32, 7.139, 23.283], [5.942, 3.672, 17.635], [3.589, 2.327, 13.774], [0.463, -0.254, 20.499], [5.851, 4.697, 19.438], [1.202, 7.408, 21.28], [10.07, 9.799, 24.388], [2.885, 8.098, 20.49], [8.194, 2.048, 21.212], [2.186, 5.41, 17.354], [3.072, 6.022, 23.0], [6.572, 9.802, 24.387], [10.072, 8.551, 22.801], [8.443, 9.806, 20.766], [6.739, 3.488, 20.764], [8.382, 7.324, 21.094], [1.319, 1.889, 23.291], [8.322, 1.891, 23.289], [3.069, 9.798, 24.387], [8.325, 3.256, 24.766], [5.08, 5.523, 17.139], [2.092, 7.456, 12.715], [3.069, 4.551, 24.392], [6.574, 0.773, 22.997], [6.287, 10.082, 19.441], [4.822, 5.698, 24.818], [8.323, 8.505, 24.758], [3.348, 1.726, 15.562], [3.069, 8.55, 22.8], [3.593, 7.772, 18.505], [10.178, 9.555, 16.105], [10.071, 7.172, 13.194], [4.052, -0.106, 14.883], [1.662, 1.835, 20.878], [9.171, 5.428, 14.961], [9.301, 8.752, 18.404], [9.443, 8.371, 16.932], [1.687, 0.53, 19.99], [4.187, 9.347, 15.97], [0.533, 3.781, 18.32], [8.044, 8.183, 16.355], [1.938, 3.948, 17.757], [1.991, 3.056, 16.482], [3.06, 3.496, 18.702], [9.696, 0.752, 14.278], [4.58, 10.101, 17.257], [2.901, 8.502, 16.02], [10.436, 7.237, 16.717], [10.286, 1.694, 17.051], [8.219, 4.174, 15.251], [5.452, 8.462, 15.773], [4.879, 2.555, 16.469], [7.53, 0.262, 12.992], [0.684, 8.036, 12.549], [5.881, 6.189, 15.095], [6.741, 2.406, 18.998]]}, "run_times": ["melt and quench of 2 cells with the learned potential PET-MAD, 64 runs (170 atoms): 2,454 to 5,757 s each on 4 vCPUs (AMD EPYC, Intel Xeon).", "r²SCAN relaxation, 128 runs (170 atoms): 108 to 1,222 s each on 16 vCPUs (AMD EPYC, Intel Xeon).", "HSE06 single point, 4 runs (170 atoms): 408 to 921 s each on 16 vCPUs (AMD EPYC, Intel Xeon)."]}